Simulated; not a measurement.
{"formula": "Sr2Rh4ZnAs3", "space_group": "P-4m2", "property": "electric field gradients and quadrupole couplings", "method": {"name": "r²SCAN", "program": "dft", "known_error": "In our tests on 74 crystals, 83 quadrupole couplings of various elements lay typically 10% from the measured ones, and within 25% four times in five, though small ones can be far off."}, "notes": ["The gradients are for atoms at rest. Vzz is the tensor's principal value of largest size. A coupling is the size of eQVzz/h, for the isotope's tabulated quadrupole moment Q (Stone, IAEA, INDC(NDS)-0833, 2021). A site's number counts its element's sites in the structure's order."], "caution": "Some of these results are doubtful; see the notes after them.", "values": {"sites": {"Sr": {"Vzz_1e21_V_per_m2": 0.75, "asymmetry": 0.6, "isotope": "87Sr", "quadrupole_coupling_size_MHz": 5.5, "highest_NQR_line_MHz": 0.89}, "Rh1": {"Vzz_1e21_V_per_m2": -3.02, "asymmetry": 0.0}, "Rh2": {"Vzz_1e21_V_per_m2": 0.02}, "Rh3": {"Vzz_1e21_V_per_m2": 9.28, "asymmetry": 0.4}, "Zn": {"Vzz_1e21_V_per_m2": 1.49, "asymmetry": 0.0, "isotope": "67Zn", "quadrupole_coupling_size_MHz": 4.39, "highest_NQR_line_MHz": 1.32}, "As1": {"Vzz_1e21_V_per_m2": -5.74, "asymmetry": 0.0, "Vzz_axis": "along c", "isotope": "75As", "quadrupole_coupling_size_MHz": 43.1, "highest_NQR_line_MHz": 21.6}, "As2": {"Vzz_1e21_V_per_m2": -4.88, "asymmetry": 0.64, "Vzz_axis": "along c (towards a neighbouring Rh)", "isotope": "75As", "quadrupole_coupling_size_MHz": 36.7, "highest_NQR_line_MHz": 19.5}}}, "structure": {"cell": {"a": 4.26, "c": 10.171}, "sites": [["Sr", "2g", 0, 0.5, 0.2547], ["Rh", "1a", 0, 0, 0], ["Rh", "1b", 0.5, 0.5, 0], ["Rh", "2g", 0, 0.5, 0.6264], ["Zn", "1c", 0.5, 0.5, 0.5], ["As", "1d", 0, 0, 0.5], ["As", "2g", 0, 0.5, 0.8661]], "relaxed_in": "r²SCAN", "starting_structure": "a calculated one from the Alexandria database"}, "ground_state": {"method": "r²SCAN", "program": "dft", "energy_above_hull_meV_per_atom": 30, "magnetic_order": "none"}, "notes_on_the_results": {"notes": ["By Löwdin's projections, As1's p orbital along the axis of Vzz holds 1.25 electrons, and the two across it 1.23 each on average; As2's p orbital along the axis of Vzz holds 1.19 electrons, and the two across it 1.17 each on average. These counts move charge from anions to cations, so they compare only between sites with like neighbours, and to about 0.03 electron. In our tests an imbalance of under 0.2 electron followed the gradient poorly.", "At Sr, Rh1, Rh2, Rh3 and Zn, a coarser mesh of k-points may change the gradient by up to a quarter, or by 0.04 × 10²¹ V/m² where it is small.", "At Rh2 the asymmetry comes out as 0.00. Only Vzz is given as a value, and it shows only that the gradient is near zero, since in a metal so small a one may be mostly the k-mesh's noise."]}, "run_times": {"this_property": ["r²SCAN single point with electric field gradients (10 atoms, 2,250 k-points): 32 s on 16 vCPUs (AMD EPYC).", "r²SCAN single point with electric field gradients (10 atoms, 968 k-points): 61 s on 4 vCPUs (AMD EPYC).", "r²SCAN single point (10 atoms, 486 k-points): 84 s on 4 vCPUs (AMD EPYC).", "Together these used 18 vCPU-minutes."]}}